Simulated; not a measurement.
{"formula": "Sc3PtN", "space_group": "Pm-3m", "property": "orbital make-up of the electronic states", "method": {"name": "r²SCAN, with Löwdin's projections of the states", "program": "our DFT code", "known_error": "In our tests on 61 crystals, our DFT code and VASP agreed within 0.05 eV on a centre and 1 point on a share nine times in ten, but another choice of orbitals often changes a share by 10 to 60% of itself, and typically moves a centre by 0.1 eV, or by 0.3 for an early metal's d and 0.7 for a metal's p."}, "notes": ["Our DFT code projects the states on free atoms' orbitals, made orthogonal by Löwdin's method, and our own script averages over energy, so counts and shares are approximate.", "A shell's centre is the mean energy of the middle 80% of its filled states, over all its element's atoms, and its marks are the means around their 10% and 90% points. Its count includes its share of the bonds, so a formally empty shell has one too.", "What a shell has below the lowest energy that is counted, as in the 2s bands of N, O and F, is left out, so its count can be short.", "Energies are from the Fermi level, and states are counted down to −12 eV. A shell may have gaps between its marks, so its centre is a mean and needn't be a level. Weight in a distant band can pull a mark far out, and the centre too.", "Densities of states are of both spins, and are converged to about 5%, except beside narrow peaks and in dips. Those at the Fermi level are averaged over about 0.1 eV, so beside a steep edge they take in its tail.", "The rest of the states lies in shells that aren't named, such as most elements' outer s, or in no orbital, as between the atoms. Most metals' empty p shells aren't projected on, so their neighbours' counts and shares take in part of that weight.", "The d shell of Sc is wide enough to take in part of the neighbours' states, so its weight in the filled states and at the Fermi level can be too high.", "These states are calculated without spin–orbit coupling, which would split Pt 5d."], "caution": "The crystal's structure or ground state is in some doubt; see the notes after the results.", "structure": {"cell": {"a": 4.346}, "sites": [["Sc", "3c", 0, 0.5, 0.5], ["Pt", "1a", 0, 0, 0], ["N", "1b", 0.5, 0.5, 0.5]], "relaxed_in": "r²SCAN", "starting_structure": "a calculated one from the Alexandria database"}, "values": {"filled_shells": {"Sc 3d": {"electrons_per_atom": 1.7, "centre_eV": -2.36, "lower_mark_eV": -5.0, "upper_mark_eV": -0.2}, "Pt 5d": {"electrons_per_atom": 9.0, "centre_eV": -3.07, "lower_mark_eV": -3.7, "upper_mark_eV": -2.5}, "N 2p": {"electrons_per_atom": 4.3, "centre_eV": -4.36, "lower_mark_eV": -5.6, "upper_mark_eV": -2.9}}, "states_at_the_fermi_level_per_eV_per_atom": 0.6, "mean_states_per_eV_per_atom_in_ranges_from_the_fermi_level": {"−1.5 to 0 eV": 0.5, "−0.3 to 0 eV": 0.86, "0 to 0.3 eV": 0.66, "0 to 1.5 eV": 0.6}, "shares_at_the_fermi_level_percent": {"Sc 3d": 64, "Pt 5d": 8, "N 2p": 1, "the rest": 27}, "states_at_the_fermi_level_per_eV_per_atom_of_its_element": {"Sc 3d": 0.64, "Pt 5d": 0.23, "N 2p": 0.025}}, "ground_state": {"method": "r²SCAN", "program": "our DFT code", "energy_above_hull_meV_per_atom": 93, "magnetic_order": "ferromagnetic"}, "notes_on_the_results": {"notes": ["Within 1.5 eV of the Fermi level the density of states, per eV and atom and averaged over about 0.1 eV, is highest (1.25) at the upper end of that range. Within 1.5 eV of the Fermi level it is lowest (0.19) at the lower end of that range.", "The remaining notes are on the crystal's structure and ground state.", "DFT often gives a metal weak moments that the real one lacks, so this one's may not be real."]}, "run_times": {"this_property": ["Our DFT code, r²SCAN single point with density of states (5 atoms, 8×8×8 k-mesh, 15×15×15 k-mesh for the density of states, spin-polarised): 24 s on 4 vCPUs (Intel Xeon)."]}}